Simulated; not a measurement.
{"formula": "Pd3Au2Ga8", "space_group": "Cmmm", "property": "Bader charges", "method": {"name": "r²SCAN, with Bader's analysis of the density", "program": "our DFT code", "known_error": "In our tests on over 100 crystals, our DFT code's and VASP's mean charges of an element differed by 0.01 e in the median, and by about 0.3 e at most, in perchlorates, where our DFT code's match a calculation with all the electrons."}, "notes": ["Sites are numbered by element in the order of the structure's list, and are given only where an element's atoms differ by 0.05 e or more.", "A Bader charge is not an oxidation state: in a salt it's usually smaller, and in an alloy it also counts how the atoms share the space.", "Our own script averages the atoms' charges, and gives any maximum of the density on a bond between two like atoms of a non-metal or metalloid to those atoms.", "Electrons between the atoms, as in an electride, count as an atom's unless the density has a maximum there.", "The values leave out spin–orbit coupling."], "structure": {"cell": {"a": 8.501, "b": 12.487, "c": 4.239}, "sites": [["Pd", "2a", 0, 0, 0], ["Pd", "4h", 0.2451, 0, 0.5], ["Au", "4i", 0, 0.2553, 0], ["Ga", "4j", 0, 0.1315, 0.5], ["Ga", "4j", 0, 0.3853, 0.5], ["Ga", "8p", 0.2442, 0.3771, 0]], "relaxed_in": "r²SCAN", "starting_structure": "a calculated one from the Alexandria database"}, "values": {"mean_charges_e": {"Pd": -0.68, "Au": -1.04, "Ga": 0.52}, "charges_of_unlike_sites_e": {"Pd1": -0.4, "Pd2": -0.82}, "mean_basin_volumes_Å3": {"Pd": 18.4, "Au": 23.6, "Ga": 15.3}}, "ground_state": {"method": "r²SCAN", "program": "our DFT code", "energy_above_hull_meV_per_atom": 56, "magnetic_order": "none"}, "run_times": {"this_property": ["Our DFT code, r²SCAN single point with Bader charges (13 atoms, 384 k-points): 13 s on 16 vCPUs (AMD EPYC)."]}}